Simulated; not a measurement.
{"formula": "BaBPO5", "space_group": "P3_121", "property": "effective masses", "method": {"name": "r²SCAN without spin–orbit coupling or phonons, as the bare bands' conductivity masses, averaged over each edge's carriers at 300 K", "program": "The DFT code and BoltzTraP2 26.3.1", "known_error": "In our tests against HSE06 with spin–orbit coupling, r²SCAN's mean masses were 8% off for the electrons of 12 semiconductors and 13% off for the holes of nine, which were mostly too light."}, "notes": ["A carrier's mass is the harmonic mean over directions.", "The distance to the next band is the least at one k-point, among the states within 0.1 eV of the edge.", "The remaining notes are on the crystal's structure and ground state.", "The gap in r²SCAN is typically 20 to 30% too narrow, by our tests."], "values": {"electron_mass_mₑ": 0.5, "electron_masses_by_direction_mₑ": {"in the ab plane": 0.49, "along c": 0.52}, "electron_density_of_states_mass_mₑ": 0.49, "effective_density_of_conduction_states_at_300_K_per_cm3": 8.7e+18, "conduction_bottom_at": "Γ", "distance_to_the_next_conduction_band_eV": 0.7, "hole_mass_mₑ": 2.2, "hole_masses_by_direction_mₑ": {"in the ab plane": 5.4, "along c": 0.98}, "hole_density_of_states_mass_mₑ": 2.4, "effective_density_of_valence_states_at_300_K_per_cm3": 9.6e+19, "valence_top_at": "Γ", "distance_to_the_next_valence_band_eV": 0.36}, "structure": {"cell": {"a": 7.136, "c": 6.996}, "sites": [["Ba", "3a", 0.3939, 0, "1/3"], ["B", "3a", 0.9068, 0, "1/3"], ["P", "3b", 0.389, 0, "5/6"], ["O", "3b", 0.9596, 0, "5/6"], ["O", "6c", 0.1391, 0.3216, 0.0368], ["O", "6c", 0.1432, 0.5702, 0.2994]], "relaxed_in": "r²SCAN", "starting_structure": "a calculated one from the Materials Project"}, "ground_state": {"method": "r²SCAN", "program": "dft", "energy_above_hull_meV_per_atom": 0, "magnetic_order": "none"}, "run_times": {"this_property": ["r²SCAN single point with band energies, 5 runs (24 atoms, 48 k-points): from 14 s (bands at 27 k-points) to 38 s (bands at 320 k-points) on 16 vCPUs, summing to 2.4 min.", "BoltzTraP2, band interpolation and Boltzmann transport (24 atoms, 4 bands, 325 irreducible k-points): 3 s on 4 vCPUs (AMD EPYC).", "Together these used 39 vCPU-minutes."]}}